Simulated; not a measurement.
{"formula": "DyBiBr6", "space_group": "C2", "property": "refractive index and optical absorption", "method": {"name": "r²SCAN+rVV10 by independent particles, moved to HSE06's gap, without excitons, local fields, phonons or spin–orbit coupling", "program": "our DFT code", "known_error": "We have no test with 4f electrons held in the core, and in our tests on 54 other crystals with direct gaps over 1.2 eV, it missed the refractive index measured below the gap by 3% on average."}, "notes": ["Local fields would lower the index and the absorption most for light polarised perpendicular to its layers. In our tests on four layered semiconductors, that index less the one within the layers was 0.2 to 0.6 too high, so a large birefringence may be half the real one, and a small one many times too small or of the wrong sign. If p, d or f levels of Bi form a band edge, spin–orbit coupling mixes them, which can shrink the spread between polarisations. The 4f electrons of Dy are held in the core, so every transition from or to them is missing, and the real crystal can absorb light below these onsets.", "The onsets share the error of HSE06's gap. In our tests on 56 compounds of Tl, Pb or Bi, HSE06 without spin–orbit coupling missed the measured gap by 0.5 eV on average, and was usually too wide.", "Coordinates of k are in the reciprocal axes of the conventional cell.", "The remaining notes are on the crystal's structure and ground state.", "Dy is calculated as trivalent, with its 4f electrons held in the core, so their moment and levels are left out. Its PAW file is pslibrary's, regenerated with an added f projector that was set by agreement with VASP.", "Without spin–orbit coupling, the gap in r²SCAN+rVV10 of a compound of Pb, Bi or Po can be far wider than the real one, as it is in PbTe and Bi₂Te₃.", "With spin–orbit coupling a gap in r²SCAN+rVV10 is usually too narrow, so it needn't be nearer the real one than the gap without.", "The ground state's values with spin–orbit coupling are our DFT code's without it, plus the changes that VASP finds in r²SCAN, since our DFT code can't add it with our PAW files that hold 4f electrons in the core."], "caution": "Some of these results are doubtful; see the notes after them.", "values": {"refractive_index_at_long_wavelengths": 2.07, "electronic_permittivity": 4.3, "refractive_index_at_589_nm": 2.16, "refractive_index_at_589_nm_by_polarisation": {"perpendicular to the ab plane": 2.12, "along a": 2.18, "along b": 2.19}, "birefringence_at_long_wavelengths": 0.053, "birefringence_at_589_nm": 0.063, "abbe_number": 16, "onset_of_direct_absorption_at_1_per_μm_eV": 4.44, "onset_above_band_gap_eV": 0.04, "onset_of_direct_absorption_at_10_per_μm_eV": 4.52, "direct_absorption_at_589_nm_per_μm": 0, "efficiency_of_an_ideal_solar_cell_0.5_μm_thick_by_direct_absorption_percent": 0.0}, "structure": {"cell": {"a": 7.112, "b": 12.305, "c": 6.774, "beta": 110.33}, "sites": [["Dy", "2a", 0, 0, 0], ["Bi", "2a", 0, 0.6673, 0], ["Br", "4c", 0.2403, 0.0029, 0.7498], ["Br", "4c", 0.2372, 0.8377, 0.2567], ["Br", "4c", 0.2511, 0.6598, 0.7482]], "relaxed_in": "r²SCAN+rVV10", "starting_structure": "a calculated one from the Open Quantum Materials Database"}, "ground_state": {"method": "r²SCAN+rVV10", "program": "our DFT code", "energy_above_hull_meV_per_atom": 1, "magnetic_order_without_4f_moments": "none"}, "notes_on_the_results": {"notes": ["Every transition is moved up by 0.48 eV, which makes the least direct gap 4.44 eV, as in HSE06. The band gap in HSE06 is 4.39 eV, and without phonons nothing is absorbed between the two.", "The transition across r²SCAN+rVV10's least direct gap, at a point near k = (0.21, 0, 0.24), is allowed: its Kane energy 2|p|²/m is 1.39 eV, as a mean over polarisations.", "Some polarisation reaches 1 per μm at 4.44 eV, and at 4.54 eV all of them do, a spread of 0.11 eV. The first polarisation lies at 43° from c and the last along b, 90° apart.", "Up to 11 eV, the mean ε₂, smoothed by 0.1 eV, has peaks of 9.0 at 4.9 eV, 8.3 at 5.9 eV and 4.0 at 8.4 eV.", "Spin–orbit coupling, which is left out, narrows the least direct gap by an estimated 1.03 eV, and may move the onsets by as much.", "The remaining notes are on the crystal's structure and ground state.", "The ground state's band edges weren't searched for again with spin–orbit coupling, so its gap with that may be too wide."]}, "run_times": {"this_property": ["Our DFT code, HSE06 single point with band energies (8 atoms, 3×3×3 k-mesh, bands at 8 k-points): 57 s on 16 vCPUs (AMD EPYC).", "Our DFT code, r²SCAN+rVV10 single point with independent-particle optics (8 atoms, 4×4×4 k-mesh, 87 bands, k·p interpolation between the k-points): 65 s on 4 vCPUs (Intel Xeon).", "Our DFT code, r²SCAN+rVV10 single point with independent-particle optics (8 atoms, 4×4×4 k-mesh, 1 k-point for the optics, 28 empty bands): 56 s on 4 vCPUs (Intel Xeon).", "Together these used 23 vCPU-minutes."]}}